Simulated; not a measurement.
{"material": "amorphous Hf₃₀Zr₂₅Ti₂₃Al₂₂ oxide", "nominal_atomic_percent": {"Al": 7.61, "Hf": 10.38, "O": 65.4, "Ti": 7.96, "Zr": 8.65}, "how_its_cells_were_made": "The learned potential PET-MAD-S 1.6 cooled 6 melts of about 100 atoms (starting temperature 4000 to 4500 K) at 88 to 99 K/ps, with its pressure corrected to DFT's, to 45% of their starting temperature, and then to 300 K in a few ps. VASP, in r²SCAN+rVV10 without spin, then relaxed each glass's atoms and volume at 0 K. Springs kept the hot anions from pairing. So fast a quench leaves more disorder than a real glass has, and the composition may really crystallise or unmix.", "cell": "Number 2 of 5. One cell's values scatter about the glass's.", "atoms_in_the_cell": {"Al": 8, "Hf": 11, "O": 66, "Ti": 8, "Zr": 8}, "structure": {"method": "A learned potential's quench, last relaxed in r²SCAN+rVV10 by our DFT code.", "cubic_cell_side_angstrom": 10.493, "positions_angstrom": {"Al": [[9.24, 5.34, 3.53], [7.34, 3.49, 5.04], [0.09, 1.06, 7.71], [9.29, 8.38, 8.65], [5.17, 4.66, 6.77], [6.0, 8.72, 6.28], [1.09, 5.09, 2.38], [6.16, 7.54, 1.52]], "Hf": [[3.12, 5.25, 0.16], [10.03, 0.37, 0.04], [0.69, 2.89, 4.79], [3.09, 0.11, 8.74], [8.37, 6.3, 6.42], [4.06, 9.64, 1.16], [8.76, 2.53, 2.25], [2.64, 3.35, 7.44], [2.5, 2.23, 1.6], [0.78, 7.74, 0.97], [5.83, 1.34, 7.21]], "O": [[3.9, 3.34, 0.02], [1.97, 6.67, 7.07], [9.74, 1.78, 9.09], [1.93, 1.64, 3.52], [1.74, 1.55, 8.22], [6.61, 4.25, 9.78], [3.96, 6.46, 4.34], [2.34, 9.1, 7.55], [4.41, 5.62, 8.1], [4.57, 6.61, 10.25], [3.56, 4.6, 6.02], [7.85, 7.41, 8.21], [5.19, 5.12, 1.9], [1.96, 6.72, 9.74], [3.41, 8.97, 9.86], [7.59, 8.67, 1.79], [2.39, 2.21, 5.76], [10.17, 1.73, 6.18], [1.79, 4.63, 3.96], [6.92, 10.22, 6.62], [7.45, 10.05, 4.0], [8.87, 3.61, 0.44], [6.62, 2.77, 1.49], [8.73, 4.52, 5.19], [6.76, 5.29, 7.22], [4.6, 8.87, 5.16], [2.23, 9.11, 2.23], [10.18, 9.81, 7.68], [1.06, 4.34, 6.4], [5.0, 0.71, 9.04], [1.9, 4.38, 9.0], [2.22, 6.34, 1.69], [10.05, 7.27, 7.16], [0.53, 1.33, 1.48], [9.37, 6.77, 4.57], [7.26, 7.72, 5.56], [1.8, 7.45, 4.64], [5.18, 1.58, 4.97], [1.7, 3.96, 1.19], [7.1, 6.42, 0.47], [6.76, 6.86, 3.19], [5.89, 4.48, 4.97], [4.75, 3.08, 7.57], [5.79, 8.78, 0.2], [10.21, 6.21, 2.17], [0.83, 9.46, 10.3], [9.26, 4.69, 8.27], [7.44, 2.3, 6.33], [2.11, 9.88, 4.85], [8.51, 9.58, 9.78], [10.23, 3.83, 3.09], [5.68, 0.57, 1.21], [7.87, 4.55, 2.72], [7.41, 2.19, 3.81], [4.62, 8.06, 2.37], [9.93, 9.51, 4.87], [4.16, 0.14, 3.18], [10.08, 7.19, 9.78], [9.8, 1.41, 3.76], [8.41, 0.79, 1.24], [4.24, 2.67, 2.64], [3.07, 0.81, 0.33], [10.09, 8.99, 2.23], [3.95, 0.45, 6.82], [5.3, 8.03, 7.75], [7.1, 1.98, 8.9]], "Ti": [[8.45, 3.32, 9.21], [3.45, 8.36, 3.9], [5.43, 5.7, 3.62], [6.9, 4.7, 1.14], [2.3, 5.7, 5.35], [5.51, 1.55, 3.03], [7.21, 9.9, 0.56], [3.46, 0.84, 5.01]], "Zr": [[8.42, 8.37, 3.66], [0.72, 10.33, 3.28], [0.52, 5.81, 8.47], [8.39, 0.71, 5.26], [3.45, 7.47, 8.43], [0.96, 8.56, 6.22], [6.26, 6.38, 8.99], [5.55, 2.29, 10.26]]}}, "density": {"method": "The volume that VASP's r²SCAN+rVV10 gave after the learned potential's quench.", "known_error": "It was 4% from the measured density (root mean square) in 45 oxide glasses and dense films.", "g_per_cm3": 6.25}, "thermal_conductivity": {"method": "Calculated by the harmonic theory of Allen and Feldman, in r²SCAN+rVV10 without spin, by our plane-wave PAW DFT code. That relaxed the cell's atoms again at its volume, to 0.003 eV/Å, and found its force constants by perturbation theory, at 500 eV and Γ. They were interpolated to 4×4×4 wavevectors, with the long-ranged forces of the Born charges. A mode's diffusivity sums its couplings to the others by the heat flux, and we gave that sum's delta function a Gaussian's standard deviation of 1.3 meV, which is four spacings of the lower half of the modes. The modes have Bose–Einstein statistics, and the structure is frozen at every temperature. Anharmonicity, the long free paths of sound waves, any electrons' heat and a film's interfaces are left out.", "known_error": "It usually reads low, and it failed its check on films. For about 55 bulk oxide glasses at room temperature, it gave a median 0.8 of the measured value, and 0.65 to 1.1 for eight in ten. About a quarter of those were measured as diffusivities, which we multiplied by our own heat capacities. For 19 oxide and nitride films the median was 0.8 too, but that range was 0.5 to 1.6, and it predicted the changes between one laboratory's films no better than assuming none. In–Zn and In–Ga–Zn oxides read 0.45 to 0.75, and no oxide of Hf or Zr could be checked. Other temperatures are nearly unchecked, and the cold values can be much lower still, as Si₃N₄'s was at 100 K.", "at_300_k_w_per_m_k": 0.992, "along_x_y_and_z_at_300_k_w_per_m_k": [1.0, 0.964, 1.01], "by_temperature_w_per_m_k": {"100 K": 0.426, "150 K": 0.628, "200 K": 0.788, "250 K": 0.906, "300 K": 0.992, "400 K": 1.1, "500 K": 1.16, "600 K": 1.2}}, "dielectric_response": {"method": "Perturbation theory in r²SCAN+rVV10 by our DFT code, on a shifted 2×2×2 mesh, with the ions' part from the harmonic modes at Γ. One soft mode can dominate that part in a cell.", "known_error": "These weren't themselves checked against measurements. In 356 oxide cells both constants were a median 2% above those of a method in VASP, whose static constant erred by about 25% against measured oxides. That one was 1.6 to 1.8 times too high for five of nine films with much La or Zr, and only 0.4 to 0.6 of the four highest measured constants, those of Nb₂O₅, SrTa₂O₆, LaLuO₃ and a bismuth borate.", "electronic_dielectric_constant": 4.48, "static_dielectric_constant": 19.6, "mean_born_charges_e": {"Al": 3.11, "Hf": 5.04, "O": -2.38, "Ti": 4.59, "Zr": 5.03}}, "notes_on_the_results": {"remarks": ["One melt gave no relaxation. The relaxation stalled."]}, "run_times": ["r²SCAN+rVV10 relaxation, perturbation theory with a field and Allen–Feldman sums in our DFT code (101 atoms): 577 s on 16 vCPUs (AMD EPYC)."]}